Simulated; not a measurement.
{"material": "amorphous SiO₂/largely crystalline HfO₂ with an oxide layer of 50% Be and 50% Ra", "family": "dipole layers between amorphous silica and largely crystalline hafnia", "design": {"dopant": "Ra", "codopant": "Be", "share": 50}, "added_cations_1e14_per_cm2": {"Be": 3.63, "Ra": 3.63}, "method": "Learned potentials made this structure. NEP89 quenched the two films, and PET-MAD relaxed them, and then, with every mass set to 25 u, melted the middle of the stack at 5000 K, held it at 3200 K for 4.5 ps, cooled it to 1400 K in 9 ps and then to 100 K, and relaxed it. r²SCAN at 500 eV (PAW, Γ point, dipole correction) then relaxed it for up to 12 steps, towards 0.12 eV/Å. Atoms tagged 0 stayed where the potentials put them, and those tagged 2 moved as one body. The undoped stacks' and crystalline oxides' values were calculated beforehand in the DFT code, with the same PAW files. A threshold shift is the vacuum step of a blank, which is the same stack with a layer of HfO₂, less this stack's.", "check_against_measurements": "This method missed its check: for six elements, differences between mean shifts were 0.32 V off, where 0.25 was allowed and predicting no change gives 0.44. That supports a large change's direction, and not its size. The other quantities are unchecked. No measured shift was compared for Be. No measured shift was compared for Ra.", "limits": "There is no silicon channel, gate metal or fixed charge, and the layer was put at the interface by hand. The potentials have no explicit long-range electrostatics. PET-MAD's energies favour large dipoles more than r²SCAN's do, so it probably exaggerates differences between layers. The slab's free faces can set its gap. The melt's height is fixed by an assumed volume for each oxide, which the added thickness mostly repeats.", "note": "This is one small glass. Its step scatters from glass to glass by 0.6 to 1.2 V, depending on the layer, so only the mean of many is a prediction. A state's shares are as the DFT code divides it among the atoms, and another division would give other shares.", "zero_of_the_shifts": "The blank only adds HfO₂ to HfO₂, which should shift nothing, yet its vacuum step lies 0.26 ± 0.05 V from that of the stack with no layer, for an unknown cause. So the zero of these shifts is unsure by about that much, and those from the blank were mostly more negative than the measured ones.", "threshold_shift_of_all_cells_V": {"mean": -0.628, "standard_error": 0.077, "cells": 128, "mean_from_the_stack_with_no_layer": -0.363}, "r2SCAN": {"vacuum_step_hafnia_less_silica_eV": 0.839, "slab_gap_eV": 2.674, "highest_filled_state_shares": {"O": 0.93, "Si": 0.0, "Hf": 0.05, "Ra": 0.02, "Be": 0.0}, "lowest_empty_state_shares": {"O": 0.68, "Si": 0.24, "Hf": 0.0, "Ra": 0.06, "Be": 0.01}, "threshold_shift_V": -1.894, "largest_force_left_eV_per_angstrom": 0.098, "dopants": {"Be": {"effective_coordination_number": 2.86, "oxygen_bond_angstrom": 1.54, "share_of_its_oxygens_on_Si": 0.22, "share_of_its_oxygens_on_Hf": 0.67}, "Ra": {"effective_coordination_number": 5.98, "oxygen_bond_angstrom": 2.776, "share_of_its_oxygens_on_Si": 0.05, "share_of_its_oxygens_on_Hf": 0.89}}, "Si_O_Si_bridges": 48, "oxygens_on_one_Si": 1, "O_O_bonds": 0}, "structure_from_the_learned_potentials": {"cell_angstrom": [10.5, 10.5, 29.0], "elements": "O Si O O O Si Si Si Si O O Si O O Si O O Si O O O Si O O O O O Si Si Si O O O O O Si O Si O Si O O O Si Si O O O Si Si O O Si O Si O O O O O O Si O O Si O O O O O O Si Hf O O Hf O Hf O Hf O O Hf O Hf O O O O O Hf Hf Hf O O Hf O O O Hf O Hf O Hf O O O O Hf Hf Hf Hf O Hf O O O Hf O O O O O Hf O Hf O O O O Hf O O O O Hf O O O O O Hf O O Ra Be Ra O Be O O Be O O Be O Ra O Ra O", "tags": "0001011010000111101011011110001101000101110000011001111010000110010101112222112111222211111122212211222211112211122221122121221111122111212222111111111111111111", "positions_angstrom": [[9.705, 2.914, 5.341], [5.353, 4.503, 6.752], [2.316, 9.972, 5.866], [6.155, 3.721, 10.671], [0.91, 6.389, 7.682], [9.306, 6.312, 11.878], [5.287, 10.412, 11.75], [0.956, 6.766, 6.083], [1.805, 6.787, 11.958], [6.154, 0.969, 7.948], [7.594, 1.298, 5.779], [10.492, 2.656, 8.492], [0.578, 3.699, 7.396], [7.685, 8.645, 10.361], [5.007, 2.622, 10.94], [1.528, 6.964, 10.275], [2.214, 10.017, 10.252], [9.18, 1.547, 6.118], [5.307, 10.077, 10.166], [6.654, 5.392, 6.373], [1.224, 3.999, 11.693], [2.346, 9.772, 11.856], [1.204, 1.643, 8.87], [1.059, 0.029, 12.532], [8.201, 7.372, 12.6], [5.655, 1.506, 11.95], [9.232, 4.683, 12.115], [7.882, 5.614, 7.378], [3.874, 9.891, 6.403], [2.011, 6.292, 8.868], [0.203, 6.869, 12.41], [6.432, 6.288, 10.04], [5.508, 2.968, 6.235], [3.277, 5.799, 11.578], [10.183, 0.298, 5.768], [0.75, 9.684, 6.331], [4.953, 0.424, 5.7], [7.754, 7.186, 9.641], [9.308, 1.839, 7.716], [2.637, 4.391, 10.944], [10.199, 0.084, 10.266], [3.682, 3.31, 11.531], [0.666, 5.363, 5.259], [6.073, 1.426, 6.382], [3.725, 6.947, 6.565], [9.153, 5.271, 6.534], [5.13, 4.514, 8.373], [2.353, 4.722, 9.393], [10.173, 3.508, 11.436], [10.303, 4.247, 6.075], [4.221, 5.457, 6.108], [9.949, 3.367, 9.847], [1.016, 0.079, 9.283], [8.924, 9.991, 12.424], [6.317, 4.762, 9.451], [3.804, 10.355, 7.967], [9.886, 2.038, 12.106], [2.442, 7.147, 5.629], [4.506, 8.368, 6.328], [0.769, 9.697, 7.965], [0.193, 8.203, 5.866], [7.82, 8.874, 11.969], [6.374, 9.447, 12.503], [7.91, 7.113, 8.029], [4.909, 0.551, 8.916], [1.753, 0.727, 16.602], [7.689, 4.542, 8.599], [4.426, 1.92, 9.612], [3.37, 6.848, 8.161], [2.4, 8.247, 12.372], [9.078, 6.505, 10.294], [10.129, 0.441, 11.842], [0.906, 6.591, 23.302], [0.898, 2.589, 21.734], [0.906, 5.114, 21.918], [4.404, 1.337, 23.314], [2.697, 9.124, 20.057], [2.641, 10.193, 18.193], [2.656, 5.44, 23.734], [0.86, 2.465, 19.63], [4.286, 8.886, 17.921], [0.591, 4.467, 14.999], [6.154, 4.0, 22.208], [6.156, 0.189, 23.741], [0.902, 1.334, 23.314], [7.902, 10.368, 21.92], [1.414, 3.328, 17.857], [3.139, 5.589, 16.505], [1.257, 8.788, 17.854], [2.713, 3.219, 14.638], [6.09, 4.663, 18.296], [4.347, 2.224, 19.591], [7.905, 6.59, 23.305], [4.401, 7.838, 21.727], [0.904, 10.369, 21.913], [9.348, 5.316, 18.396], [2.653, 2.631, 23.688], [7.899, 2.59, 21.728], [6.743, 0.513, 16.544], [1.355, 2.594, 16.012], [6.157, 7.88, 23.682], [7.904, 1.339, 23.312], [4.405, 10.365, 21.925], [2.654, 3.998, 22.212], [9.696, 1.36, 19.137], [6.351, 1.139, 19.501], [4.334, 3.505, 18.084], [0.863, 5.79, 18.194], [6.154, 9.252, 22.21], [9.653, 9.255, 22.198], [5.974, 10.152, 18.135], [2.778, 5.053, 18.448], [2.167, 5.924, 13.525], [4.405, 6.585, 23.309], [2.648, 7.883, 23.679], [9.647, 2.634, 23.69], [7.9, 7.84, 21.72], [0.686, 7.605, 19.492], [2.526, 6.606, 19.774], [9.655, 5.445, 23.732], [4.404, 5.114, 21.919], [2.438, 1.195, 19.591], [9.655, 7.885, 23.669], [4.23, 7.769, 19.663], [4.401, 2.586, 21.729], [2.653, 9.251, 22.204], [7.864, 3.554, 18.101], [9.041, 5.245, 16.318], [9.587, 6.441, 20.117], [6.092, 3.628, 20.095], [8.127, 7.895, 19.513], [9.656, 0.19, 23.73], [6.154, 5.439, 23.733], [9.688, 9.078, 20.071], [4.32, 0.933, 17.932], [7.996, 2.362, 19.665], [2.65, 0.188, 23.733], [6.109, 8.801, 20.01], [7.904, 5.117, 21.917], [0.906, 7.839, 21.716], [6.151, 2.631, 23.683], [9.652, 4.002, 22.213], [5.777, 4.878, 16.302], [9.522, 7.429, 17.911], [1.084, 7.062, 15.813], [4.43, 5.473, 15.674], [9.388, 0.047, 16.87], [3.791, 10.33, 12.369], [9.746, 4.076, 15.624], [9.702, 3.778, 20.01], [7.406, 6.121, 18.665], [3.7, 5.869, 13.225], [4.754, 5.939, 14.236], [9.875, 2.497, 15.841], [1.856, 4.461, 14.192], [7.429, 8.815, 17.782], [5.232, 2.267, 15.473], [2.677, 3.71, 20.099], [7.183, 7.009, 15.713], [4.706, 6.038, 18.785]]}, "structure_after_r2SCAN": {"cell_angstrom": [10.5, 10.5, 29.0], "elements": "O Si O O O Si Si Si Si O O Si O O Si O O Si O O O Si O O O O O Si Si Si O O O O O Si O Si O Si O O O Si Si O O O Si Si O O Si O Si O O O O O O Si O O Si O O O O O O Si Hf O O Hf O Hf O Hf O O Hf O Hf O O O O O Hf Hf Hf O O Hf O O O Hf O Hf O Hf O O O O Hf Hf Hf Hf O Hf O O O Hf O O O O O Hf O Hf O O O O Hf O O O O Hf O O O O O Hf O O Ra Be Ra O Be O O Be O O Be O Ra O Ra O", "tags": "0001011010000111101011011110001101000101110000011001111010000110010101112222112111222211111122212211222211112211122221122121221111122111212222111111111111111111", "positions_angstrom": [[9.705, 2.914, 5.341], [5.353, 4.503, 6.752], [2.316, 9.972, 5.866], [6.138, 3.732, 10.663], [0.91, 6.389, 7.682], [9.204, 6.338, 11.859], [5.24, 10.447, 11.754], [0.956, 6.766, 6.083], [1.679, 6.872, 11.923], [6.154, 0.969, 7.948], [7.594, 1.298, 5.779], [10.492, 2.656, 8.492], [0.578, 3.699, 7.396], [7.637, 8.674, 10.317], [4.974, 2.641, 10.922], [1.469, 7.002, 10.219], [2.198, 10.072, 10.232], [9.18, 1.547, 6.118], [5.28, 10.088, 10.165], [6.654, 5.392, 6.373], [1.161, 4.015, 11.643], [2.302, 9.839, 11.843], [1.204, 1.643, 8.87], [0.997, 0.076, 12.501], [8.078, 7.382, 12.561], [5.629, 1.532, 11.918], [9.172, 4.708, 12.075], [7.882, 5.614, 7.378], [3.874, 9.891, 6.403], [2.011, 6.292, 8.868], [0.064, 7.029, 12.287], [6.376, 6.308, 9.992], [5.508, 2.968, 6.235], [3.175, 5.853, 11.589], [10.183, 0.298, 5.768], [0.75, 9.684, 6.331], [4.953, 0.424, 5.7], [7.703, 7.209, 9.63], [9.308, 1.839, 7.716], [2.591, 4.437, 10.974], [10.154, 0.096, 10.232], [3.652, 3.344, 11.495], [0.666, 5.363, 5.259], [6.073, 1.426, 6.382], [3.725, 6.947, 6.565], [9.153, 5.271, 6.534], [5.13, 4.514, 8.373], [2.348, 4.743, 9.397], [10.116, 3.529, 11.426], [10.303, 4.247, 6.075], [4.221, 5.457, 6.108], [9.919, 3.368, 9.821], [0.987, 0.088, 9.287], [8.864, 9.998, 12.372], [6.312, 4.769, 9.454], [3.804, 10.355, 7.967], [9.808, 2.054, 12.064], [2.442, 7.147, 5.629], [4.506, 8.368, 6.328], [0.769, 9.697, 7.965], [0.193, 8.203, 5.866], [7.749, 8.886, 11.932], [6.318, 9.463, 12.477], [7.91, 7.113, 8.029], [4.909, 0.551, 8.916], [1.263, 1.054, 16.471], [7.689, 4.542, 8.599], [4.42, 1.933, 9.579], [3.37, 6.848, 8.161], [2.339, 8.312, 12.281], [8.994, 6.488, 10.268], [10.063, 0.461, 11.813], [0.405, 7.012, 23.162], [0.396, 3.01, 21.594], [0.404, 5.535, 21.779], [3.903, 1.758, 23.175], [2.213, 9.547, 19.925], [2.161, 10.58, 18.074], [2.154, 5.862, 23.595], [0.362, 2.888, 19.5], [3.798, 9.291, 17.782], [0.176, 4.761, 14.806], [5.652, 4.421, 22.068], [5.655, 0.61, 23.601], [0.401, 1.755, 23.174], [7.401, 10.789, 21.78], [0.94, 3.71, 17.714], [2.69, 6.013, 16.352], [0.79, 9.16, 17.714], [2.343, 3.498, 14.605], [5.604, 5.099, 18.216], [3.83, 2.649, 19.453], [7.403, 7.011, 23.165], [3.899, 8.259, 21.587], [0.403, 10.79, 21.773], [8.86, 5.704, 18.242], [2.151, 3.052, 23.549], [7.398, 3.011, 21.589], [6.216, 0.836, 16.355], [0.886, 2.904, 15.91], [5.655, 8.301, 23.542], [7.402, 1.76, 23.173], [3.904, 10.786, 21.786], [2.153, 4.42, 22.073], [9.22, 1.783, 19.016], [5.908, 1.554, 19.327], [3.85, 3.924, 17.952], [0.377, 6.166, 18.063], [5.652, 9.673, 22.07], [9.152, 9.676, 22.059], [5.485, 10.57, 17.98], [2.296, 5.475, 18.296], [1.949, 6.107, 13.462], [3.903, 7.006, 23.17], [2.146, 8.304, 23.54], [9.145, 3.056, 23.551], [7.398, 8.261, 21.58], [0.192, 8.001, 19.338], [2.034, 7.032, 19.62], [9.154, 5.866, 23.593], [3.902, 5.535, 21.78], [1.916, 1.607, 19.453], [9.153, 8.306, 23.53], [3.741, 8.191, 19.531], [3.899, 3.007, 21.59], [2.151, 9.672, 22.065], [7.38, 3.992, 17.991], [8.666, 5.582, 16.156], [9.093, 6.851, 19.957], [5.587, 4.024, 19.974], [7.624, 8.3, 19.389], [9.154, 0.612, 23.59], [5.653, 5.86, 23.593], [9.194, 9.488, 19.91], [3.82, 1.346, 17.831], [7.523, 2.773, 19.525], [2.148, 0.609, 23.594], [5.605, 9.212, 19.896], [7.402, 5.538, 21.777], [0.405, 8.26, 21.576], [5.65, 3.052, 23.544], [9.151, 4.423, 22.074], [5.347, 5.326, 16.25], [9.031, 7.823, 17.734], [0.478, 7.374, 15.683], [4.052, 5.948, 15.628], [8.986, 0.262, 16.856], [3.74, 10.395, 12.351], [9.337, 4.382, 15.485], [9.211, 4.204, 19.884], [6.928, 6.553, 18.502], [3.492, 6.111, 13.234], [4.489, 6.438, 14.215], [9.422, 2.824, 15.704], [1.556, 4.766, 14.226], [6.952, 9.236, 17.705], [4.809, 2.749, 15.482], [2.185, 4.134, 19.954], [6.816, 7.426, 15.676], [4.214, 6.451, 18.696]]}, "run_times": ["melt and quench of 2 cells with the learned potential PET-MAD, 64 runs (160 atoms): 2,158 to 6,108 s each on 4 vCPUs (AMD EPYC, Intel Xeon).", "r²SCAN relaxation, 128 runs (160 atoms): 242 to 1,417 s each on 16 vCPUs (AMD EPYC, Intel Xeon).", "HSE06 single point, 4 runs (160 atoms): 644 to 973 s each on 16 vCPUs (AMD EPYC, Intel Xeon)."]}